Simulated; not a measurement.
{"formula": "SmAuSn", "space_group": "P6_3mc", "property": "surface energy and work function", "of": {"face": "(0 0 0 1)", "terminations": ["half a plane of Sm, with Au at 1.34 Å beneath it as cut", "half a plane of Sm, with Sn at 1.71 Å beneath it as cut"]}, "method": {"name": "r²SCAN on a slab", "program": "our DFT code", "known_error": "In our r²SCAN tests, work functions were 0.2 eV too low on average and up to 0.7 (37 faces of 16 crystals), and five elements' mean surface energies within 21% of measurement; compounds' are untested."}, "notes": ["The surface stress is rough: in our test on one face of a metal, it went from 0.8 to 1.9 N/m with the mesh and the thickness.", "The cut leaves half of one plane on each side, and a face that ends in a whole plane can have very different values.", "The cut breaks 15.6 Sm–Au (3.03 to 3.66 Å), 15.6 Sm–Sn (3.21 to 3.43 Å), 5.2 Au–Sn (3.05 Å) and 5.2 Sm–Sm (3.79 Å) bonds per nm², for the two new faces together.", "The slab's two sides differ, so its energy and stress are their means, and any pair of numbers is in the order of the terminations.", "The slab is bare and stoichiometric. A learned potential (PET-OMat) chose its cut and starting positions, from which r²SCAN relaxed it, with its middle held. A reconstruction may have been missed, and no other thickness was tried.", "The values leave out spin–orbit coupling.", "The remaining notes are on the crystal's structure and ground state.", "A real form can lie above another if it is made at high pressure or temperature. DFT can also misrank two forms, as r²SCAN puts rutile above anatase, and hcp Co above bcc.", "Sm is calculated as trivalent, with its 4f electrons held in the core, so their moment and levels are left out. Its PAW file is pslibrary's, regenerated with an added f projector that was set by agreement with VASP.", "The ground state's values with spin–orbit coupling are our DFT code's without it, plus the changes that VASP finds in r²SCAN, since our DFT code can't add it with our PAW files that hold 4f electrons in the core."], "values": {"mean_surface_energy_J_per_m2": 1.28, "work_function_eV": [2.13, 2.68], "mean_tensile_surface_stress_averaged_over_directions_N_per_m": 0.6, "outer_atoms_move_out_from_slab_middle_A": [{"Sm": -0.32}, {"Sm": -0.37}]}, "structure": {"cell": {"a": 4.712, "c": 7.588}, "sites": [["Sm", "2a", 0, 0, 0], ["Au", "2b", "1/3", "2/3", 0.1769], ["Sn", "2b", "1/3", "2/3", 0.775]], "relaxed_in": "r²SCAN", "starting_structure": "a calculated one from the Materials Project", "slab": {"atoms": 24, "thickness_A": 15.2, "surface_cell": {"a": 4.71, "b": 8.16, "gamma": 90.0}}}, "ground_state": {"method": "r²SCAN", "program": "our DFT code", "energy_above_hull_meV_per_atom": 34, "magnetic_order_without_4f_moments": "none"}, "notes_on_the_results": {"notes": ["Another cut of this face gives 1.34 J/m², as the mean of its two sides.", "The remaining notes are on the crystal's structure and ground state.", "The crystal lies 34 meV per atom above another structure of this formula, one from the Materials Project in space group F-43m."]}, "run_times": {"this_property": ["The learned potential PET-OMat, first guess at the structure, which DFT may not use (6 atoms): 10 s on 4 vCPUs (AMD EPYC).", "The learned potential PET-OMat, screening and relaxations of candidate slabs, 3 runs (at most 112 atoms): from 34 s (1 face) to 2.6 min (12 faces) on 16 vCPUs (Intel Xeon), summing to 3.9 min.", "Our DFT code, r²SCAN relaxation in a fixed cell, 6 runs (cell with vacuum): from 27 s (12 atoms, 64 k-points, 4 steps) to 9.6 min (60 atoms, 16 k-points, 7 steps) on 16 vCPUs, summing to 16 min.", "Our DFT code, r²SCAN single point, 7 runs: from 31 s (12 atoms, 720 k-points) to 3.5 min (60 atoms, 30 k-points, cell with vacuum) on 16 vCPUs, summing to 12 min.", "Our DFT code, r²SCAN single point, 4 runs: from 29 s (6 atoms, 1,296 k-points) to 3.5 min (6 atoms, 1,536 k-points) on 4 vCPUs (Intel Xeon), summing to 8.1 min.", "Together these used 9.1 vCPU-hours.", "These runs were for 6 cuts of its faces together."]}}